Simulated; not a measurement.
{"formula": "KBeGaAs2", "space_group": "C2/m", "property": "relaxed structure and formation energy", "method": {"name": "r²SCAN", "program": "dft", "known_error": "On compounds other than oxides and halides in our tests, it missed measured formation enthalpies by 0.06 eV per atom and volumes by 1.6% on average. Its competing phases and elements may have used any of our builds. Put on one zero, their energies agreed within 0.13 meV per atom in nine of ten, but about one magnetic run in fifty ended in another state."}, "notes": ["A learned potential took the relaxation's first steps, and DFT finished it. No distortion of lower symmetry was looked for, except any that an order of spins or orbitals brings, so the crystal may be unstable against one.", "The hull is built from a list of measured and predicted phases of these elements, in the same method. Most of those were relaxed by a learned potential and then loosely by DFT, which in a few left the potential's cell as it was.", "A label such as As1 counts that element's sites, in the structure's order.", "Our list of phases has no other structure of this formula, so none was compared.", "The gap in r²SCAN is typically 20 to 30% too narrow, by our tests."], "structure": {"cell": {"a": 12.564, "b": 3.948, "c": 9.482, "beta": 96.81}, "sites": [["K", "4i", 0.1528, 0, 0.1609], ["Be", "4i", 0.1775, 0, 0.5718], ["Ga", "4i", 0.4507, 0, 0.3217], ["As", "4i", 0.1242, 0, 0.8033], ["As", "4i", 0.3644, 0, 0.5562]], "relaxed_in": "r²SCAN", "before_relaxation": {"source": "a calculated one from the Alexandria database", "space_group": "C2/m", "cell": {"a": 12.667, "b": 3.984, "c": 9.581, "beta": 96.83}, "sites": [["K", "4i", 0.1529, 0, 0.162], ["Be", "4i", 0.1763, 0, 0.5737], ["Ga", "4i", 0.452, 0, 0.3214], ["As", "4i", 0.1245, 0, 0.8044], ["As", "4i", 0.3625, 0, 0.5546]]}}, "values": {"formation_energy_eV_per_atom": -0.457, "energy_above_hull_meV_per_atom": 60, "cohesive_energy_eV_per_atom": 3.1, "band_gap_eV": 1.19, "gap_is_direct": false, "least_direct_gap_eV": 1.21, "density_g_per_cm3": 3.81, "volume_Å3_per_atom": 23.35, "magnetic_order": "none", "dimensions_of_bonding": 3, "is_polar": false, "nearest_neighbours_Å": {"Be–As": 2.34, "Ga–As": 2.43, "K–As": 3.36}, "neighbours": {"K": "6 As at 3.36 to 3.54 Å [distorted KAs₆ trigonal prism]", "Be": "4 As (2 at 2.34 and 2 at 2.37 Å) and 2 Ga at 2.81 Å [BeAs₄ tetrahedron, angles 98 to 117°]", "Ga": "4 As (2 at 2.43, 1 at 2.47 and 1 at 2.59 Å) and 2 Be at 2.81 Å [GaAs₄, with angles of 94, 104, 108 and 121°]", "As1": "1 Be at 2.37 Å, 2 Ga at 2.43 Å and 4 K (1 at 3.37, 2 at 3.41 and 1 at 3.54 Å)", "As2": "3 Be (2 at 2.34 and 1 at 2.37 Å), 2 Ga at 2.47 and 2.59 Å and 2 K at 3.36 Å"}, "shortest_distances_of_other_pairs_Å": {"Be–Be": 3.11, "Ga–Ga": 3.46, "K–Be": 3.69, "K–Ga": 3.69, "K–K": 3.95}, "lowest_mixture_of_other_formulas": [{"formula": "KBeAs", "space_group": "Pnma", "share_of_atoms": 0.6, "formation_energy_eV_per_atom": -0.559, "structure_is_from": "OQMD"}, {"formula": "GaAs", "space_group": "F-43m", "share_of_atoms": 0.4, "formation_energy_eV_per_atom": -0.454, "structure_is_from": "the Materials Project"}], "energy_above_that_mixture_meV_per_atom": 60}, "notes_on_the_results": {"notes": ["Through its 4 As, Be shares edges with 2 Be and 2 Ga, and corners with 2 Be (Be–As–Be 115°) and 4 Ga. Through its 4 As, Ga shares edges with 2 Be and 1 Ga, and corners with 4 Be and 2 Ga (Ga–As–Ga 108°). That count leaves out K.", "The formation energy is relative to bcc K, hcp Be, α-Ga and black As (not its usual form).", "No moments survive from a start with parallel spins.", "The band gap is indirect, from the zone-boundary point k = (0, 0, 0.5) to Γ. The least direct gap lies at Γ. Here k is in the reciprocal axes of the conventional cell."]}, "run_times": {"relaxation_and_ground_state": ["The learned potential PET-MAD, first guess at the structure, which DFT may not use (10 atoms): 17 s on 4 vCPUs (Intel Xeon).", "r²SCAN single point, 2 runs (10 atoms): 14 s (48 k-points, spin-polarised) and 14 s (180 k-points) on 4 vCPUs (Intel Xeon).", "r²SCAN relaxation (10 atoms, 48 k-points, 6 steps): 15 s on 4 vCPUs (Intel Xeon).", "r²SCAN single point with band energies (10 atoms, 48 k-points, bands at 98 k-points): 10 s on 16 vCPUs (Intel Xeon).", "r²SCAN single point with band energies (10 atoms, 48 k-points, bands at 36 k-points): 14 s on 4 vCPUs (Intel Xeon).", "Together these used 7.6 vCPU-minutes."]}}